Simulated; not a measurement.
{"formula": "Bi2OS2", "space_group": "P4/nmm", "property": "a calculation that gave no result", "of": {"calculation": "a search for hops in a learned potential", "settings": {"ion": "Bi", "by": "vacancy"}}, "method": {"name": "a search for hops in a learned potential, for the crystal as relaxed in r²SCAN+rVV10", "program": "UPET 0.3.1, and the DFT code"}, "notes": ["The remaining notes are on the crystal's structure and ground state.", "The ground state's two gaps alone don't show whether spin–orbit coupling has inverted the bands.", "Without spin–orbit coupling, the gap in r²SCAN+rVV10 of a compound of Pb, Bi or Po can be far wider than the real one, as it is in PbTe and Bi₂Te₃.", "With spin–orbit coupling a gap in r²SCAN+rVV10 is usually too narrow, unless the bands are inverted, so it needn't be nearer the real one than the gap without."], "structure": {"origin_choice": 2, "cell": {"a": 3.948, "c": 13.912}, "sites": [["Bi", "2c", 0.25, 0.25, 0.0898], ["Bi", "2c", 0.25, 0.25, 0.6331], ["O", "2a", 0.75, 0.25, 0], ["S", "2c", 0.25, 0.25, 0.3924], ["S", "2c", 0.25, 0.25, 0.813]], "relaxed_in": "r²SCAN+rVV10", "starting_structure": "a calculated one from the Materials Project"}, "ground_state": {"method": "r²SCAN+rVV10", "program": "dft", "energy_above_hull_meV_per_atom": 0, "magnetic_order": "none"}, "notes_on_the_results": {"notes": ["No barrier is given for Bi by vacancies in all three directions, since the search in the learned potential failed to reach the saddle of a hop that may decide the barrier, and a second search, in PET-OMat, gave no sound path either. So DFT had no sound path to calculate. The search ran in the learned potential PET-MAD, in a supercell of 80 atoms that repeats every 11.2 Å, with the crystal's lattice held. The vacancy and its saddles were then relaxed again in a cell of 320 atoms (21.1 Å), whose energies are given. The potential has no notion of charge. The vacancy is lowest at Bi2. It is 1.94 eV higher at Bi1. Energies are counted from the vacancy's lowest form. The vacancy's lowest hops are one from Bi2 to Bi2, of 4.64 Å along ⟨221⟩, with its saddle at 2.28 eV; one from Bi2 to Bi2, of 5.58 Å along ⟨110⟩, at 2.40 eV (3.09 in the smaller cell); one from Bi1 to Bi1, of 3.95 Å along a, at 4.61 eV; one from Bi1 to Bi1, of 3.75 Å, at 5.18 eV. Of 7 candidate hops, 4 were followed to a saddle. Halfway along, and roughly relaxed by the potential in the smaller cell, one hop whose saddle wasn't reached lies at 2.29 eV (though its saddle is probably over 2.61). The search broke down there, so that is no result. Its band had its highest image at 2.96 eV when given up, which is no result either. Every barrier, place, length and energy here, but the perfect crystal's, comes from structures that the learned potential relaxed and DFT didn't. Fixed settings of the search for hops, unless a run says otherwise: BFGS relaxes the defect's forms to 0.015 eV/Å or for 150 steps, whichever comes first. A band starts with 5 to 9 images between its ends, and has springs of 1 eV/Å² and the improved tangent. FIRE moves it to 0.3 eV/Å or for 25 steps, and then, with its top image climbing and looser limits for the others, to 0.04 eV/Å or for 80 steps. A band that passes a resting place is split there. A top image that hasn't settled is then moved on its own, by BFGS. A hop is given up if its ends relax to other places, if over 0.12 eV/Å is left on its top image, or if an atom jumps over 2.2 Å between images. In a larger cell BFGS relaxes each form and saddle to 0.01 eV/Å or for 110 steps, with a saddle kept from moving along its band. Any band still running 120 minutes into the search is stopped, and so is any relaxation at 180 minutes. Within one search, any second potential only recalculates the energies, with no atom moved, and its figures aren't given here."]}, "run_times": {"this_calculation": ["The learned potential PET-MAD, relaxations and nudged elastic bands for a vacancy's hops (79 atoms, at least 4 paths, minima and saddles relaxed again with 319 atoms): 14 min on 16 vCPUs (AMD EPYC).", "The learned potential PET-OMat, relaxations and nudged elastic bands for a vacancy's hops (79 atoms, at least 1 path, minima and saddles relaxed again with 319 atoms): 2.7 min on 16 vCPUs (AMD EPYC).", "Together these used 4.5 vCPU-hours."]}}